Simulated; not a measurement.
{"series": "A free film of monoclinic (P2₁/c) HfO2 with (111) faces, 5 layers of cations thick, at its crystal's own lattice, with both faces ended alike", "what_changes": "the ending", "about": "These values are gathered from the members' own records, and the series may have further members that aren't given here. A pair of members is compared in the methods that have both. The methods disagree on it if two put it in opposite orders, each by more than any stated margin, and it's otherwise too close to tell if one is within that margin. Signs are counted likewise. A percentage is null where the mean size is within the margin. Agreement between methods doesn't show that they're right.", "quantities": [{"quantity": "the film's gap, in eV", "methods_and_checks": [{"for": ["bare"], "about": "Single points, in VASP unless another code is named, on r²SCAN+rVV10 structures that the learned potential PET-MAD searched, at 0 K with static nuclei. One-shot HSE06 is HSE06's energy and levels on r²SCAN+rVV10's orbitals, without self-consistency. The crystals' ionisation energies in HSE06, one-shot or self-consistent, against 9 from photoemission on oxides and GaN: 7% off on average (our mark is 10%), and 3 are too large in size; the changes between them are 71% off (mark 50%), and 24 of 27 go the right way. This missed our marks. A search with twice the effort, from another seed, found a lower form, by over 0.02 J/m², in 0 of 40 bare films that keep their phase. The largest gain was 0.00 J/m², or 0% of their mean surface energy. The records give the forms so found, but a film with no such start may have missed as much. One-shot gaps are wider than self-consistent ones by 10% in TiO2, 32% in CeO2, and within 5% of them in our other compounds that had both."}, {"for": ["1 × (H2O taken up) on each face", "2 × (H2O taken up) on each face", "3 × (H2O taken up) on each face", "4 × (H2O taken up) on each face", "5 × (H2O taken up) on each face", "6 × (H2O taken up) on each face", "1 × (HF taken up) on each face", "4 × (HF taken up) on each face", "1 × (HCl taken up) on each face", "3 × (HCl taken up) on each face", "1 × (NH3 taken up) on each face", "3 × (NH3 taken up) on each face", "2 × (O replaced by NH) on each face", "4 × (O replaced by NH) on each face"], "about": "Single points, in VASP unless another code is named, on r²SCAN+rVV10 structures that the learned potential PET-MAD searched, at 0 K with static nuclei. One-shot HSE06 is HSE06's energy and levels on r²SCAN+rVV10's orbitals, without self-consistency. The crystals' ionisation energies in HSE06, one-shot or self-consistent, against 9 from photoemission on oxides and GaN: 7% off on average (our mark is 10%), and 3 are too large in size; the changes between them are 71% off (mark 50%), and 24 of 27 go the right way. This missed our marks. A search with twice the effort, from another seed, found a lower form, by over 0.02 J/m², in 3 of 34 films with an ending or moved ions that keep their phase. The largest gain was 0.09 J/m², or 8% of their mean surface energy. The records give the forms so found, but a film with no such start may have missed as much. With hydrogen on the faces, the levels depend on which of several nearly tied arrangements is lowest. In 33 of our first 94 watered films with several forms, those within 0.1 eV of each other differed by over 0.5 eV in the vacuum's step, and by up to 1.9 eV, or 30% of an ionisation energy. One-shot gaps are wider than self-consistent ones by 10% in TiO2, 32% in CeO2, and within 5% of them in our other compounds that had both."}, {"for": ["1 × (O replaced by 2 F) on each face", "2 × (O replaced by 2 F) on each face", "4 × (O replaced by 2 F) on each face", "1 × (O replaced by 2 Cl) on each face", "1 × (3 O replaced by 2 N) on each face", "1 × (O added as a peroxide) on each face", "4 × (O added as a peroxide) on each face"], "about": "Single points, in VASP unless another code is named, on r²SCAN+rVV10 structures that the learned potential PET-MAD searched, at 0 K with static nuclei. One-shot HSE06 is HSE06's energy and levels on r²SCAN+rVV10's orbitals, without self-consistency. The crystals' ionisation energies in HSE06, one-shot or self-consistent, against 9 from photoemission on oxides and GaN: 7% off on average (our mark is 10%), and 3 are too large in size; the changes between them are 71% off (mark 50%), and 24 of 27 go the right way. This missed our marks. A search with twice the effort, from another seed, found a lower form, by over 0.02 J/m², in 3 of 34 films with an ending or moved ions that keep their phase. The largest gain was 0.09 J/m², or 8% of their mean surface energy. The records give the forms so found, but a film with no such start may have missed as much. One-shot gaps are wider than self-consistent ones by 10% in TiO2, 32% in CeO2, and within 5% of them in our other compounds that had both."}], "members": [{"member": "bare", "r²SCAN+rVV10": 4.54, "one-shot HSE06": 5.76}, {"member": "1 × (H2O taken up) on each face", "r²SCAN+rVV10": 4.67, "one-shot HSE06": 5.88}, {"member": "2 × (H2O taken up) on each face", "r²SCAN+rVV10": 4.7, "one-shot HSE06": 5.9}, {"member": "3 × (H2O taken up) on each face", "r²SCAN+rVV10": 4.72, "one-shot HSE06": 5.92}, {"member": "4 × (H2O taken up) on each face", "r²SCAN+rVV10": 4.71, "one-shot HSE06": 5.91}, {"member": "5 × (H2O taken up) on each face", "note": "Some of its molecules are on no cation, and its levels depend on how those are turned, so they aren't compared."}, {"member": "6 × (H2O taken up) on each face", "note": "It lies on another cut of the crystal than the one that breaks the fewest bonds, on which it ended higher or left its phase. Its cut leaves part of a rumpled layer on each face, so each of its layers here joins parts of two. Like films may lie on either cut, and a difference between them can be mainly due to that. The bare film that its change counts from lies on another cut of the crystal, so that change includes rearranging the film from one cut to the other. Some of its molecules are on no cation, and its levels depend on how those are turned, so they aren't compared."}, {"member": "1 × (HF taken up) on each face", "r²SCAN+rVV10": 4.67, "one-shot HSE06": 5.87}, {"member": "4 × (HF taken up) on each face", "r²SCAN+rVV10": 4.67, "one-shot HSE06": 5.88}, {"member": "1 × (HCl taken up) on each face", "r²SCAN+rVV10": 4.41, "one-shot HSE06": 5.57}, {"member": "3 × (HCl taken up) on each face", "r²SCAN+rVV10": 3.69, "one-shot HSE06": 4.81}, {"member": "1 × (NH3 taken up) on each face", "r²SCAN+rVV10": 4.65, "one-shot HSE06": 5.86}, {"member": "3 × (NH3 taken up) on each face", "r²SCAN+rVV10": 3.81, "one-shot HSE06": 4.5}, {"member": "1 × (O replaced by 2 F) on each face", "r²SCAN+rVV10": 4.59, "one-shot HSE06": 5.8}, {"member": "2 × (O replaced by 2 F) on each face", "r²SCAN+rVV10": 4.73, "one-shot HSE06": 5.95}, {"member": "4 × (O replaced by 2 F) on each face", "note": "It was cut through a plane of cations, which left at least one face grooved or stepped, with its outer plane only partly filled. Its layers here are equal groups of cations in order of their heights as cut, and one may span two planes. It lies on another cut of the crystal than the one that breaks the fewest bonds, on which it ended higher or left its phase. Like films may lie on either cut, and a difference between them can be mainly due to that. The bare film that its change counts from lies on another cut of the crystal, so that change includes rearranging the film from one cut to the other. Its cut leaves two unlike faces.", "r²SCAN+rVV10": 4.66, "one-shot HSE06": 5.88}, {"member": "1 × (O replaced by 2 Cl) on each face", "r²SCAN+rVV10": 3.97, "one-shot HSE06": 5.11}, {"member": "2 × (O replaced by NH) on each face", "r²SCAN+rVV10": 4.44, "one-shot HSE06": 5.47}, {"member": "4 × (O replaced by NH) on each face", "r²SCAN+rVV10": 3.99, "one-shot HSE06": 4.82}, {"member": "1 × (3 O replaced by 2 N) on each face", "r²SCAN+rVV10": 4.18, "one-shot HSE06": 5.12}, {"member": "1 × (O added as a peroxide) on each face", "r²SCAN+rVV10": 3.82, "one-shot HSE06": 5.19}, {"member": "4 × (O added as a peroxide) on each face", "r²SCAN+rVV10": 3.91, "one-shot HSE06": 5.47}], "agreement": {"margin": 0.05, "one-shot HSE06 against r²SCAN+rVV10": {"on_each_member's_sign": {"agree": 20, "disagree": 0}, "on_each_pair's_order": {"agree": 146, "disagree": 7, "too_close_to_tell": 37}, "mean_difference": 1.16, "mean_absolute_difference_as_percent_of_the_mean_size": 26.4, "mean_absolute_difference_in_changes_between_members_as_percent_of_their_mean_size": 44.3}}}, {"quantity": "the crystal's ionisation energy through the film's faces, as their mean, in eV", "methods_and_checks": [{"for": ["bare"], "about": "Single points, in VASP unless another code is named, on r²SCAN+rVV10 structures that the learned potential PET-MAD searched, at 0 K with static nuclei. One-shot HSE06 is HSE06's energy and levels on r²SCAN+rVV10's orbitals, without self-consistency. The crystals' ionisation energies in HSE06, one-shot or self-consistent, against 9 from photoemission on oxides and GaN: 7% off on average (our mark is 10%), and 3 are too large in size; the changes between them are 71% off (mark 50%), and 24 of 27 go the right way. This missed our marks. A search with twice the effort, from another seed, found a lower form, by over 0.02 J/m², in 0 of 40 bare films that keep their phase. The largest gain was 0.00 J/m², or 0% of their mean surface energy. The records give the forms so found, but a film with no such start may have missed as much. One-shot gaps are wider than self-consistent ones by 10% in TiO2, 32% in CeO2, and within 5% of them in our other compounds that had both."}, {"for": ["1 × (H2O taken up) on each face", "2 × (H2O taken up) on each face", "3 × (H2O taken up) on each face", "4 × (H2O taken up) on each face", "5 × (H2O taken up) on each face", "6 × (H2O taken up) on each face", "1 × (HF taken up) on each face", "4 × (HF taken up) on each face", "1 × (HCl taken up) on each face", "3 × (HCl taken up) on each face", "1 × (NH3 taken up) on each face", "3 × (NH3 taken up) on each face", "2 × (O replaced by NH) on each face", "4 × (O replaced by NH) on each face"], "about": "Single points, in VASP unless another code is named, on r²SCAN+rVV10 structures that the learned potential PET-MAD searched, at 0 K with static nuclei. One-shot HSE06 is HSE06's energy and levels on r²SCAN+rVV10's orbitals, without self-consistency. The crystals' ionisation energies in HSE06, one-shot or self-consistent, against 9 from photoemission on oxides and GaN: 7% off on average (our mark is 10%), and 3 are too large in size; the changes between them are 71% off (mark 50%), and 24 of 27 go the right way. This missed our marks. A search with twice the effort, from another seed, found a lower form, by over 0.02 J/m², in 3 of 34 films with an ending or moved ions that keep their phase. The largest gain was 0.09 J/m², or 8% of their mean surface energy. The records give the forms so found, but a film with no such start may have missed as much. With hydrogen on the faces, the levels depend on which of several nearly tied arrangements is lowest. In 33 of our first 94 watered films with several forms, those within 0.1 eV of each other differed by over 0.5 eV in the vacuum's step, and by up to 1.9 eV, or 30% of an ionisation energy. One-shot gaps are wider than self-consistent ones by 10% in TiO2, 32% in CeO2, and within 5% of them in our other compounds that had both."}, {"for": ["1 × (O replaced by 2 F) on each face", "2 × (O replaced by 2 F) on each face", "4 × (O replaced by 2 F) on each face", "1 × (O replaced by 2 Cl) on each face", "1 × (3 O replaced by 2 N) on each face", "1 × (O added as a peroxide) on each face", "4 × (O added as a peroxide) on each face"], "about": "Single points, in VASP unless another code is named, on r²SCAN+rVV10 structures that the learned potential PET-MAD searched, at 0 K with static nuclei. One-shot HSE06 is HSE06's energy and levels on r²SCAN+rVV10's orbitals, without self-consistency. The crystals' ionisation energies in HSE06, one-shot or self-consistent, against 9 from photoemission on oxides and GaN: 7% off on average (our mark is 10%), and 3 are too large in size; the changes between them are 71% off (mark 50%), and 24 of 27 go the right way. This missed our marks. A search with twice the effort, from another seed, found a lower form, by over 0.02 J/m², in 3 of 34 films with an ending or moved ions that keep their phase. The largest gain was 0.09 J/m², or 8% of their mean surface energy. The records give the forms so found, but a film with no such start may have missed as much. One-shot gaps are wider than self-consistent ones by 10% in TiO2, 32% in CeO2, and within 5% of them in our other compounds that had both."}], "members": [{"member": "bare", "r²SCAN+rVV10": 7.36, "one-shot HSE06": 8.1}, {"member": "1 × (H2O taken up) on each face", "r²SCAN+rVV10": 7.12, "one-shot HSE06": 7.86}, {"member": "2 × (H2O taken up) on each face", "r²SCAN+rVV10": 6.87, "one-shot HSE06": 7.6}, {"member": "3 × (H2O taken up) on each face", "r²SCAN+rVV10": 6.67, "one-shot HSE06": 7.41}, {"member": "4 × (H2O taken up) on each face", "r²SCAN+rVV10": 6.3, "one-shot HSE06": 7.04}, {"member": "5 × (H2O taken up) on each face", "note": "Some of its molecules are on no cation, and its levels depend on how those are turned, so they aren't compared."}, {"member": "6 × (H2O taken up) on each face", "note": "It lies on another cut of the crystal than the one that breaks the fewest bonds, on which it ended higher or left its phase. Its cut leaves part of a rumpled layer on each face, so each of its layers here joins parts of two. Like films may lie on either cut, and a difference between them can be mainly due to that. The bare film that its change counts from lies on another cut of the crystal, so that change includes rearranging the film from one cut to the other. Some of its molecules are on no cation, and its levels depend on how those are turned, so they aren't compared."}, {"member": "1 × (HF taken up) on each face", "r²SCAN+rVV10": 7.73, "one-shot HSE06": 8.47}, {"member": "4 × (HF taken up) on each face", "r²SCAN+rVV10": 7.84, "one-shot HSE06": 8.58}, {"member": "1 × (HCl taken up) on each face", "r²SCAN+rVV10": 8.13, "one-shot HSE06": 8.86}, {"member": "3 × (HCl taken up) on each face", "r²SCAN+rVV10": 9.06, "one-shot HSE06": 9.79}, {"member": "1 × (NH3 taken up) on each face", "r²SCAN+rVV10": 6.14, "one-shot HSE06": 6.87}, {"member": "3 × (NH3 taken up) on each face", "r²SCAN+rVV10": 4.48, "one-shot HSE06": 5.21}, {"member": "1 × (O replaced by 2 F) on each face", "r²SCAN+rVV10": 8.04, "one-shot HSE06": 8.77}, {"member": "2 × (O replaced by 2 F) on each face", "r²SCAN+rVV10": 8.55, "one-shot HSE06": 9.28}, {"member": "4 × (O replaced by 2 F) on each face", "note": "It was cut through a plane of cations, which left at least one face grooved or stepped, with its outer plane only partly filled. Its layers here are equal groups of cations in order of their heights as cut, and one may span two planes. It lies on another cut of the crystal than the one that breaks the fewest bonds, on which it ended higher or left its phase. Like films may lie on either cut, and a difference between them can be mainly due to that. The bare film that its change counts from lies on another cut of the crystal, so that change includes rearranging the film from one cut to the other. Its cut leaves two unlike faces.", "r²SCAN+rVV10": 9.15, "one-shot HSE06": 9.89}, {"member": "1 × (O replaced by 2 Cl) on each face", "r²SCAN+rVV10": 8.36, "one-shot HSE06": 9.09}, {"member": "2 × (O replaced by NH) on each face", "r²SCAN+rVV10": 6.34, "one-shot HSE06": 7.07}, {"member": "4 × (O replaced by NH) on each face", "r²SCAN+rVV10": 5.65, "one-shot HSE06": 6.39}, {"member": "1 × (3 O replaced by 2 N) on each face", "r²SCAN+rVV10": 6.71, "one-shot HSE06": 7.44}, {"member": "1 × (O added as a peroxide) on each face", "r²SCAN+rVV10": 7.59, "one-shot HSE06": 8.32}, {"member": "4 × (O added as a peroxide) on each face", "r²SCAN+rVV10": 7.85, "one-shot HSE06": 8.59}], "agreement": {"margin": 0.05, "one-shot HSE06 against r²SCAN+rVV10": {"on_each_member's_sign": {"agree": 20, "disagree": 0}, "on_each_pair's_order": {"agree": 187, "disagree": 0, "too_close_to_tell": 3}, "mean_difference": 0.734, "mean_absolute_difference_as_percent_of_the_mean_size": 10.1, "mean_absolute_difference_in_changes_between_members_as_percent_of_their_mean_size": 0.4}}}, {"quantity": "the mean surface stress, in N/m", "methods_and_checks": [{"for": ["bare"], "about": "Single points, in VASP unless another code is named, on r²SCAN+rVV10 structures that the learned potential PET-MAD searched, at 0 K with static nuclei. One-shot HSE06 is HSE06's energy and levels on r²SCAN+rVV10's orbitals, without self-consistency. It hasn't been checked against measurements. A search with twice the effort, from another seed, found a lower form, by over 0.02 J/m², in 0 of 40 bare films that keep their phase. The largest gain was 0.00 J/m², or 0% of their mean surface energy. The records give the forms so found, but a film with no such start may have missed as much."}, {"for": ["1 × (H2O taken up) on each face", "2 × (H2O taken up) on each face", "3 × (H2O taken up) on each face", "4 × (H2O taken up) on each face", "5 × (H2O taken up) on each face", "6 × (H2O taken up) on each face", "1 × (HF taken up) on each face", "4 × (HF taken up) on each face", "1 × (HCl taken up) on each face", "3 × (HCl taken up) on each face", "1 × (NH3 taken up) on each face", "3 × (NH3 taken up) on each face", "1 × (O replaced by 2 F) on each face", "2 × (O replaced by 2 F) on each face", "4 × (O replaced by 2 F) on each face", "1 × (O replaced by 2 Cl) on each face", "2 × (O replaced by NH) on each face", "4 × (O replaced by NH) on each face", "1 × (3 O replaced by 2 N) on each face", "1 × (O added as a peroxide) on each face", "4 × (O added as a peroxide) on each face"], "about": "Single points, in VASP unless another code is named, on r²SCAN+rVV10 structures that the learned potential PET-MAD searched, at 0 K with static nuclei. One-shot HSE06 is HSE06's energy and levels on r²SCAN+rVV10's orbitals, without self-consistency. It hasn't been checked against measurements. A search with twice the effort, from another seed, found a lower form, by over 0.02 J/m², in 3 of 34 films with an ending or moved ions that keep their phase. The largest gain was 0.09 J/m², or 8% of their mean surface energy. The records give the forms so found, but a film with no such start may have missed as much."}], "members": [{"member": "bare", "r²SCAN+rVV10": 3.48}, {"member": "1 × (H2O taken up) on each face", "r²SCAN+rVV10": 2.98}, {"member": "2 × (H2O taken up) on each face", "r²SCAN+rVV10": 2.48}, {"member": "3 × (H2O taken up) on each face", "r²SCAN+rVV10": 0.81}, {"member": "4 × (H2O taken up) on each face", "r²SCAN+rVV10": 0.33}, {"member": "5 × (H2O taken up) on each face", "note": "Some of its molecules are on no cation, and its levels depend on how those are turned, so they aren't compared.", "r²SCAN+rVV10": -0.44}, {"member": "6 × (H2O taken up) on each face", "note": "It lies on another cut of the crystal than the one that breaks the fewest bonds, on which it ended higher or left its phase. Its cut leaves part of a rumpled layer on each face, so each of its layers here joins parts of two. Like films may lie on either cut, and a difference between them can be mainly due to that. The bare film that its change counts from lies on another cut of the crystal, so that change includes rearranging the film from one cut to the other. Some of its molecules are on no cation, and its levels depend on how those are turned, so they aren't compared.", "r²SCAN+rVV10": -0.66}, {"member": "1 × (HF taken up) on each face", "r²SCAN+rVV10": 2.91}, {"member": "4 × (HF taken up) on each face", "r²SCAN+rVV10": -0.86}, {"member": "1 × (HCl taken up) on each face", "r²SCAN+rVV10": 2.63}, {"member": "3 × (HCl taken up) on each face", "r²SCAN+rVV10": -1.53}, {"member": "1 × (NH3 taken up) on each face", "r²SCAN+rVV10": 3.18}, {"member": "3 × (NH3 taken up) on each face", "r²SCAN+rVV10": 1.43}, {"member": "1 × (O replaced by 2 F) on each face", "r²SCAN+rVV10": 3.42}, {"member": "2 × (O replaced by 2 F) on each face", "r²SCAN+rVV10": 1.95}, {"member": "4 × (O replaced by 2 F) on each face", "note": "It was cut through a plane of cations, which left at least one face grooved or stepped, with its outer plane only partly filled. Its layers here are equal groups of cations in order of their heights as cut, and one may span two planes. It lies on another cut of the crystal than the one that breaks the fewest bonds, on which it ended higher or left its phase. Like films may lie on either cut, and a difference between them can be mainly due to that. The bare film that its change counts from lies on another cut of the crystal, so that change includes rearranging the film from one cut to the other. Its cut leaves two unlike faces.", "r²SCAN+rVV10": 1.45}, {"member": "1 × (O replaced by 2 Cl) on each face", "r²SCAN+rVV10": 2.76}, {"member": "2 × (O replaced by NH) on each face", "r²SCAN+rVV10": 3.05}, {"member": "4 × (O replaced by NH) on each face", "r²SCAN+rVV10": 2.21}, {"member": "1 × (3 O replaced by 2 N) on each face", "r²SCAN+rVV10": 3.89}, {"member": "1 × (O added as a peroxide) on each face", "r²SCAN+rVV10": 3.26}, {"member": "4 × (O added as a peroxide) on each face", "r²SCAN+rVV10": -0.43}]}, {"quantity": "the mean surface energy of its two faces, against free H2O at 0 K, in J/m²", "methods_and_checks": ["Single points, in VASP unless another code is named, on r²SCAN+rVV10 structures that the learned potential PET-MAD searched, at 0 K with static nuclei. One-shot HSE06 is HSE06's energy and levels on r²SCAN+rVV10's orbitals, without self-consistency. r²SCAN+rVV10's adsorption energies of water, with no vibrations, against 10 heats measured on oxides' powders: 39% off on average (our mark is 25%), and 10 are too large in size; the changes between them are 59% off (mark 50%), and 26 of 33 go the right way. This missed our marks. r²SCAN+rVV10's adsorption energies of water and ammonia, with no vibrations, against 6 from thermal desorption off single faces of TiO2 and MgO: 24% off on average (our mark is 25%), and 5 are too large in size; the changes between them are 40% off (mark 50%), and 6 of 6 go the right way. This met our marks. r²SCAN+rVV10's surface energies with water, against 7 measured on powders: 62% off on average (our mark is 25%), and 0 are too large in size; the changes between them are 92% off (mark 50%), and 13 of 17 go the right way. This missed our marks. A search with twice the effort, from another seed, found a lower form, by over 0.02 J/m², in 3 of 34 films with an ending or moved ions that keep their phase. The largest gain was 0.09 J/m², or 8% of their mean surface energy. The records give the forms so found, but a film with no such start may have missed as much."], "members": [{"member": "1 × (H2O taken up) on each face", "r²SCAN+rVV10": 1.105, "r²SCAN": 0.909, "PBEsol": 0.833, "LDA": 0.939, "one-shot HSE06": 0.836}, {"member": "2 × (H2O taken up) on each face", "r²SCAN+rVV10": 0.517, "r²SCAN": 0.376, "PBEsol": 0.296, "LDA": 0.252, "one-shot HSE06": 0.372}, {"member": "3 × (H2O taken up) on each face", "r²SCAN+rVV10": 0.127, "r²SCAN": 0.038, "PBEsol": -0.028, "LDA": -0.211, "one-shot HSE06": 0.095}, {"member": "4 × (H2O taken up) on each face", "r²SCAN+rVV10": -0.156, "r²SCAN": -0.191, "PBEsol": -0.238, "LDA": -0.533, "one-shot HSE06": -0.064}, {"member": "5 × (H2O taken up) on each face", "note": "Some of its molecules are on no cation, and its levels depend on how those are turned, so they aren't compared.", "r²SCAN+rVV10": -0.436, "r²SCAN": -0.437, "PBEsol": -0.538, "LDA": -0.967, "one-shot HSE06": -0.282}, {"member": "6 × (H2O taken up) on each face", "note": "It lies on another cut of the crystal than the one that breaks the fewest bonds, on which it ended higher or left its phase. Its cut leaves part of a rumpled layer on each face, so each of its layers here joins parts of two. Like films may lie on either cut, and a difference between them can be mainly due to that. The bare film that its change counts from lies on another cut of the crystal, so that change includes rearranging the film from one cut to the other. Some of its molecules are on no cation, and its levels depend on how those are turned, so they aren't compared.", "r²SCAN+rVV10": -0.738, "r²SCAN": -0.7, "PBEsol": -0.795, "LDA": -1.348, "one-shot HSE06": -0.475}], "agreement": {"margin": 0.02, "all methods": {"on_each_member's_sign": {"agree": 5, "disagree": 1}, "on_each_pair's_order": {"agree": 15, "disagree": 0}}, "r²SCAN against r²SCAN+rVV10": {"on_each_member's_sign": {"agree": 6, "disagree": 0}, "on_each_pair's_order": {"agree": 15, "disagree": 0}, "mean_difference": -0.0707, "mean_absolute_difference_as_percent_of_the_mean_size": 16.2, "mean_absolute_difference_in_changes_between_members_as_percent_of_their_mean_size": 13.3}, "PBEsol against r²SCAN+rVV10": {"on_each_member's_sign": {"agree": 5, "disagree": 1}, "on_each_pair's_order": {"agree": 15, "disagree": 0}, "mean_difference": -0.148, "mean_absolute_difference_as_percent_of_the_mean_size": 28.9, "mean_absolute_difference_in_changes_between_members_as_percent_of_their_mean_size": 12.5}, "LDA against r²SCAN+rVV10": {"on_each_member's_sign": {"agree": 5, "disagree": 1}, "on_each_pair's_order": {"agree": 15, "disagree": 0}, "mean_difference": -0.381, "mean_absolute_difference_as_percent_of_the_mean_size": 74.3, "mean_absolute_difference_in_changes_between_members_as_percent_of_their_mean_size": 24.7}, "one-shot HSE06 against r²SCAN+rVV10": {"on_each_member's_sign": {"agree": 6, "disagree": 0}, "on_each_pair's_order": {"agree": 15, "disagree": 0}, "mean_difference": 0.0105, "mean_absolute_difference_as_percent_of_the_mean_size": 31.0, "mean_absolute_difference_in_changes_between_members_as_percent_of_their_mean_size": 29.8}}}, {"quantity": "the film's energy over the compound's usual crystal, against free H2O at 0 K, in meV per cation", "methods_and_checks": ["Single points, in VASP unless another code is named, on r²SCAN+rVV10 structures that the learned potential PET-MAD searched, at 0 K with static nuclei. One-shot HSE06 is HSE06's energy and levels on r²SCAN+rVV10's orbitals, without self-consistency. r²SCAN+rVV10's adsorption energies of water, with no vibrations, against 10 heats measured on oxides' powders: 39% off on average (our mark is 25%), and 10 are too large in size; the changes between them are 59% off (mark 50%), and 26 of 33 go the right way. This missed our marks. r²SCAN+rVV10's adsorption energies of water and ammonia, with no vibrations, against 6 from thermal desorption off single faces of TiO2 and MgO: 24% off on average (our mark is 25%), and 5 are too large in size; the changes between them are 40% off (mark 50%), and 6 of 6 go the right way. This met our marks. r²SCAN+rVV10's surface energies with water, against 7 measured on powders: 62% off on average (our mark is 25%), and 0 are too large in size; the changes between them are 92% off (mark 50%), and 13 of 17 go the right way. This missed our marks. A search with twice the effort, from another seed, found a lower form, by over 0.02 J/m², in 3 of 34 films with an ending or moved ions that keep their phase. The largest gain was 0.09 J/m², or 8% of their mean surface energy. The records give the forms so found, but a film with no such start may have missed as much."], "members": [{"member": "1 × (H2O taken up) on each face", "r²SCAN+rVV10": 335.1, "r²SCAN": 275.6, "PBEsol": 252.7, "LDA": 284.7, "one-shot HSE06": 253.5}, {"member": "2 × (H2O taken up) on each face", "r²SCAN+rVV10": 156.8, "r²SCAN": 114.2, "PBEsol": 89.9, "LDA": 76.4, "one-shot HSE06": 112.9}, {"member": "3 × (H2O taken up) on each face", "r²SCAN+rVV10": 38.4, "r²SCAN": 11.6, "PBEsol": -8.4, "LDA": -63.9, "one-shot HSE06": 28.8}, {"member": "4 × (H2O taken up) on each face", "r²SCAN+rVV10": -47.2, "r²SCAN": -57.9, "PBEsol": -72.3, "LDA": -161.8, "one-shot HSE06": -19.5}, {"member": "5 × (H2O taken up) on each face", "note": "Some of its molecules are on no cation, and its levels depend on how those are turned, so they aren't compared.", "r²SCAN+rVV10": -132.3, "r²SCAN": -132.5, "PBEsol": -163.2, "LDA": -293.2, "one-shot HSE06": -85.6}, {"member": "6 × (H2O taken up) on each face", "note": "It lies on another cut of the crystal than the one that breaks the fewest bonds, on which it ended higher or left its phase. Its cut leaves part of a rumpled layer on each face, so each of its layers here joins parts of two. Like films may lie on either cut, and a difference between them can be mainly due to that. The bare film that its change counts from lies on another cut of the crystal, so that change includes rearranging the film from one cut to the other. Some of its molecules are on no cation, and its levels depend on how those are turned, so they aren't compared.", "r²SCAN+rVV10": -223.7, "r²SCAN": -212.3, "PBEsol": -241.1, "LDA": -408.8, "one-shot HSE06": -144.0}], "agreement": {"margin": 3.0, "all methods": {"on_each_member's_sign": {"agree": 5, "disagree": 1}, "on_each_pair's_order": {"agree": 15, "disagree": 0}}, "r²SCAN against r²SCAN+rVV10": {"on_each_member's_sign": {"agree": 6, "disagree": 0}, "on_each_pair's_order": {"agree": 15, "disagree": 0}, "mean_difference": -21.4, "mean_absolute_difference_as_percent_of_the_mean_size": 16.2, "mean_absolute_difference_in_changes_between_members_as_percent_of_their_mean_size": 13.3}, "PBEsol against r²SCAN+rVV10": {"on_each_member's_sign": {"agree": 5, "disagree": 1}, "on_each_pair's_order": {"agree": 15, "disagree": 0}, "mean_difference": -44.9, "mean_absolute_difference_as_percent_of_the_mean_size": 28.9, "mean_absolute_difference_in_changes_between_members_as_percent_of_their_mean_size": 12.4}, "LDA against r²SCAN+rVV10": {"on_each_member's_sign": {"agree": 5, "disagree": 1}, "on_each_pair's_order": {"agree": 15, "disagree": 0}, "mean_difference": -116.0, "mean_absolute_difference_as_percent_of_the_mean_size": 74.3, "mean_absolute_difference_in_changes_between_members_as_percent_of_their_mean_size": 24.7}, "one-shot HSE06 against r²SCAN+rVV10": {"on_each_member's_sign": {"agree": 6, "disagree": 0}, "on_each_pair's_order": {"agree": 15, "disagree": 0}, "mean_difference": 3.17, "mean_absolute_difference_as_percent_of_the_mean_size": 31.0, "mean_absolute_difference_in_changes_between_members_as_percent_of_their_mean_size": 29.8}}}, {"quantity": "the energy of the change from the bare film, against free H2O at 0 K, in eV for each (H2O taken up)", "methods_and_checks": ["Single points, in VASP unless another code is named, on r²SCAN+rVV10 structures that the learned potential PET-MAD searched, at 0 K with static nuclei. One-shot HSE06 is HSE06's energy and levels on r²SCAN+rVV10's orbitals, without self-consistency. r²SCAN+rVV10's adsorption energies of water, with no vibrations, against 10 heats measured on oxides' powders: 39% off on average (our mark is 25%), and 10 are too large in size; the changes between them are 59% off (mark 50%), and 26 of 33 go the right way. This missed our marks. r²SCAN+rVV10's adsorption energies of water and ammonia, with no vibrations, against 6 from thermal desorption off single faces of TiO2 and MgO: 24% off on average (our mark is 25%), and 5 are too large in size; the changes between them are 40% off (mark 50%), and 6 of 6 go the right way. This met our marks. r²SCAN+rVV10's surface energies with water, against 7 measured on powders: 62% off on average (our mark is 25%), and 0 are too large in size; the changes between them are 92% off (mark 50%), and 13 of 17 go the right way. This missed our marks. A search with twice the effort, from another seed, found a lower form, by over 0.02 J/m², in 3 of 34 films with an ending or moved ions that keep their phase. The largest gain was 0.09 J/m², or 8% of their mean surface energy. The records give the forms so found, but a film with no such start may have missed as much."], "members": [{"member": "1 × (H2O taken up) on each face", "r²SCAN+rVV10": -1.896, "r²SCAN": -1.754, "PBEsol": -1.723, "LDA": -2.139, "one-shot HSE06": -1.562}, {"member": "2 × (H2O taken up) on each face", "r²SCAN+rVV10": -1.839, "r²SCAN": -1.684, "PBEsol": -1.675, "LDA": -2.111, "one-shot HSE06": -1.484}, {"member": "3 × (H2O taken up) on each face", "r²SCAN+rVV10": -1.621, "r²SCAN": -1.465, "PBEsol": -1.445, "LDA": -1.875, "one-shot HSE06": -1.27}, {"member": "4 × (H2O taken up) on each face", "r²SCAN+rVV10": -1.43, "r²SCAN": -1.272, "PBEsol": -1.243, "LDA": -1.651, "one-shot HSE06": -1.073}, {"member": "5 × (H2O taken up) on each face", "note": "Some of its molecules are on no cation, and its levels depend on how those are turned, so they aren't compared.", "r²SCAN+rVV10": -1.314, "r²SCAN": -1.167, "PBEsol": -1.176, "LDA": -1.584, "one-shot HSE06": -0.991}, {"member": "6 × (H2O taken up) on each face", "note": "It lies on another cut of the crystal than the one that breaks the fewest bonds, on which it ended higher or left its phase. Its cut leaves part of a rumpled layer on each face, so each of its layers here joins parts of two. Like films may lie on either cut, and a difference between them can be mainly due to that. The bare film that its change counts from lies on another cut of the crystal, so that change includes rearranging the film from one cut to the other. Some of its molecules are on no cation, and its levels depend on how those are turned, so they aren't compared.", "r²SCAN+rVV10": -1.247, "r²SCAN": -1.106, "PBEsol": -1.11, "LDA": -1.512, "one-shot HSE06": -0.923}], "agreement": {"margin": 0.03, "all methods": {"on_each_member's_sign": {"agree": 6, "disagree": 0}, "on_each_pair's_order": {"agree": 14, "disagree": 0, "too_close_to_tell": 1}}, "r²SCAN against r²SCAN+rVV10": {"on_each_member's_sign": {"agree": 6, "disagree": 0}, "on_each_pair's_order": {"agree": 15, "disagree": 0}, "mean_difference": 0.15, "mean_absolute_difference_as_percent_of_the_mean_size": 9.6, "mean_absolute_difference_in_changes_between_members_as_percent_of_their_mean_size": 2.7}, "PBEsol against r²SCAN+rVV10": {"on_each_member's_sign": {"agree": 6, "disagree": 0}, "on_each_pair's_order": {"agree": 15, "disagree": 0}, "mean_difference": 0.162, "mean_absolute_difference_as_percent_of_the_mean_size": 10.4, "mean_absolute_difference_in_changes_between_members_as_percent_of_their_mean_size": 7.4}, "LDA against r²SCAN+rVV10": {"on_each_member's_sign": {"agree": 6, "disagree": 0}, "on_each_pair's_order": {"agree": 14, "disagree": 0, "too_close_to_tell": 1}, "mean_difference": -0.254, "mean_absolute_difference_as_percent_of_the_mean_size": 16.3, "mean_absolute_difference_in_changes_between_members_as_percent_of_their_mean_size": 6.9}, "one-shot HSE06 against r²SCAN+rVV10": {"on_each_member's_sign": {"agree": 6, "disagree": 0}, "on_each_pair's_order": {"agree": 15, "disagree": 0}, "mean_difference": 0.341, "mean_absolute_difference_as_percent_of_the_mean_size": 21.9, "mean_absolute_difference_in_changes_between_members_as_percent_of_their_mean_size": 5.6}}}, {"quantity": "the mean surface energy of its two faces, against free HF at 0 K, in J/m²", "methods_and_checks": ["Single points, in VASP unless another code is named, on r²SCAN+rVV10 structures that the learned potential PET-MAD searched, at 0 K with static nuclei. One-shot HSE06 is HSE06's energy and levels on r²SCAN+rVV10's orbitals, without self-consistency. It hasn't been checked against measurements. A search with twice the effort, from another seed, found a lower form, by over 0.02 J/m², in 3 of 34 films with an ending or moved ions that keep their phase. The largest gain was 0.09 J/m², or 8% of their mean surface energy. The records give the forms so found, but a film with no such start may have missed as much."], "members": [{"member": "1 × (HF taken up) on each face", "r²SCAN+rVV10": 0.933, "r²SCAN": 0.725, "PBEsol": 0.684, "LDA": 0.808, "one-shot HSE06": 0.651}, {"member": "4 × (HF taken up) on each face", "r²SCAN+rVV10": -0.838, "r²SCAN": -0.916, "PBEsol": -0.831, "LDA": -1.094, "one-shot HSE06": -0.777}], "agreement": {"margin": 0.02, "all methods": {"on_each_member's_sign": {"agree": 2, "disagree": 0}, "on_each_pair's_order": {"agree": 1, "disagree": 0}}, "r²SCAN against r²SCAN+rVV10": {"on_each_member's_sign": {"agree": 2, "disagree": 0}, "on_each_pair's_order": {"agree": 1, "disagree": 0}, "mean_difference": -0.143, "mean_absolute_difference_as_percent_of_the_mean_size": 16.1, "mean_absolute_difference_in_changes_between_members_as_percent_of_their_mean_size": 7.3}, "PBEsol against r²SCAN+rVV10": {"on_each_member's_sign": {"agree": 2, "disagree": 0}, "on_each_pair's_order": {"agree": 1, "disagree": 0}, "mean_difference": -0.121, "mean_absolute_difference_as_percent_of_the_mean_size": 14.5, "mean_absolute_difference_in_changes_between_members_as_percent_of_their_mean_size": 14.5}, "LDA against r²SCAN+rVV10": {"on_each_member's_sign": {"agree": 2, "disagree": 0}, "on_each_pair's_order": {"agree": 1, "disagree": 0}, "mean_difference": -0.191, "mean_absolute_difference_as_percent_of_the_mean_size": 21.5, "mean_absolute_difference_in_changes_between_members_as_percent_of_their_mean_size": 7.4}, "one-shot HSE06 against r²SCAN+rVV10": {"on_each_member's_sign": {"agree": 2, "disagree": 0}, "on_each_pair's_order": {"agree": 1, "disagree": 0}, "mean_difference": -0.111, "mean_absolute_difference_as_percent_of_the_mean_size": 19.4, "mean_absolute_difference_in_changes_between_members_as_percent_of_their_mean_size": 19.4}}}, {"quantity": "the film's energy over the compound's usual crystal, against free HF at 0 K, in meV per cation", "methods_and_checks": ["Single points, in VASP unless another code is named, on r²SCAN+rVV10 structures that the learned potential PET-MAD searched, at 0 K with static nuclei. One-shot HSE06 is HSE06's energy and levels on r²SCAN+rVV10's orbitals, without self-consistency. It hasn't been checked against measurements. A search with twice the effort, from another seed, found a lower form, by over 0.02 J/m², in 3 of 34 films with an ending or moved ions that keep their phase. The largest gain was 0.09 J/m², or 8% of their mean surface energy. The records give the forms so found, but a film with no such start may have missed as much."], "members": [{"member": "1 × (HF taken up) on each face", "r²SCAN+rVV10": 282.9, "r²SCAN": 220.0, "PBEsol": 207.4, "LDA": 245.1, "one-shot HSE06": 197.5}, {"member": "4 × (HF taken up) on each face", "r²SCAN+rVV10": -254.0, "r²SCAN": -277.9, "PBEsol": -252.1, "LDA": -331.9, "one-shot HSE06": -235.5}], "agreement": {"margin": 3.0, "all methods": {"on_each_member's_sign": {"agree": 2, "disagree": 0}, "on_each_pair's_order": {"agree": 1, "disagree": 0}}, "r²SCAN against r²SCAN+rVV10": {"on_each_member's_sign": {"agree": 2, "disagree": 0}, "on_each_pair's_order": {"agree": 1, "disagree": 0}, "mean_difference": -43.4, "mean_absolute_difference_as_percent_of_the_mean_size": 16.2, "mean_absolute_difference_in_changes_between_members_as_percent_of_their_mean_size": 7.3}, "PBEsol against r²SCAN+rVV10": {"on_each_member's_sign": {"agree": 2, "disagree": 0}, "on_each_pair's_order": {"agree": 1, "disagree": 0}, "mean_difference": -36.8, "mean_absolute_difference_as_percent_of_the_mean_size": 14.4, "mean_absolute_difference_in_changes_between_members_as_percent_of_their_mean_size": 14.4}, "LDA against r²SCAN+rVV10": {"on_each_member's_sign": {"agree": 2, "disagree": 0}, "on_each_pair's_order": {"agree": 1, "disagree": 0}, "mean_difference": -57.8, "mean_absolute_difference_as_percent_of_the_mean_size": 21.5, "mean_absolute_difference_in_changes_between_members_as_percent_of_their_mean_size": 7.5}, "one-shot HSE06 against r²SCAN+rVV10": {"on_each_member's_sign": {"agree": 2, "disagree": 0}, "on_each_pair's_order": {"agree": 1, "disagree": 0}, "mean_difference": -33.4, "mean_absolute_difference_as_percent_of_the_mean_size": 19.4, "mean_absolute_difference_in_changes_between_members_as_percent_of_their_mean_size": 19.4}}}, {"quantity": "the energy of the change from the bare film, against free HF at 0 K, in eV for each (HF taken up)", "methods_and_checks": ["Single points, in VASP unless another code is named, on r²SCAN+rVV10 structures that the learned potential PET-MAD searched, at 0 K with static nuclei. One-shot HSE06 is HSE06's energy and levels on r²SCAN+rVV10's orbitals, without self-consistency. It hasn't been checked against measurements. A search with twice the effort, from another seed, found a lower form, by over 0.02 J/m², in 3 of 34 films with an ending or moved ions that keep their phase. The largest gain was 0.09 J/m², or 8% of their mean surface energy. The records give the forms so found, but a film with no such start may have missed as much."], "members": [{"member": "1 × (HF taken up) on each face", "r²SCAN+rVV10": -2.417, "r²SCAN": -2.311, "PBEsol": -2.176, "LDA": -2.535, "one-shot HSE06": -2.122}, {"member": "4 × (HF taken up) on each face", "r²SCAN+rVV10": -1.947, "r²SCAN": -1.822, "PBEsol": -1.693, "LDA": -2.076, "one-shot HSE06": -1.613}], "agreement": {"margin": 0.03, "all methods": {"on_each_member's_sign": {"agree": 2, "disagree": 0}, "on_each_pair's_order": {"agree": 1, "disagree": 0}}, "r²SCAN against r²SCAN+rVV10": {"on_each_member's_sign": {"agree": 2, "disagree": 0}, "on_each_pair's_order": {"agree": 1, "disagree": 0}, "mean_difference": 0.115, "mean_absolute_difference_as_percent_of_the_mean_size": 5.3, "mean_absolute_difference_in_changes_between_members_as_percent_of_their_mean_size": 4.0}, "PBEsol against r²SCAN+rVV10": {"on_each_member's_sign": {"agree": 2, "disagree": 0}, "on_each_pair's_order": {"agree": 1, "disagree": 0}, "mean_difference": 0.247, "mean_absolute_difference_as_percent_of_the_mean_size": 11.3, "mean_absolute_difference_in_changes_between_members_as_percent_of_their_mean_size": 2.8}, "LDA against r²SCAN+rVV10": {"on_each_member's_sign": {"agree": 2, "disagree": 0}, "on_each_pair's_order": {"agree": 1, "disagree": 0}, "mean_difference": -0.124, "mean_absolute_difference_as_percent_of_the_mean_size": 5.7, "mean_absolute_difference_in_changes_between_members_as_percent_of_their_mean_size": 2.3}, "one-shot HSE06 against r²SCAN+rVV10": {"on_each_member's_sign": {"agree": 2, "disagree": 0}, "on_each_pair's_order": {"agree": 1, "disagree": 0}, "mean_difference": 0.315, "mean_absolute_difference_as_percent_of_the_mean_size": 14.4, "mean_absolute_difference_in_changes_between_members_as_percent_of_their_mean_size": 8.3}}}, {"quantity": "the mean surface energy of its two faces, against free HCl at 0 K, in J/m²", "methods_and_checks": ["Single points, in VASP unless another code is named, on r²SCAN+rVV10 structures that the learned potential PET-MAD searched, at 0 K with static nuclei. One-shot HSE06 is HSE06's energy and levels on r²SCAN+rVV10's orbitals, without self-consistency. It hasn't been checked against measurements. A search with twice the effort, from another seed, found a lower form, by over 0.02 J/m², in 3 of 34 films with an ending or moved ions that keep their phase. The largest gain was 0.09 J/m², or 8% of their mean surface energy. The records give the forms so found, but a film with no such start may have missed as much."], "members": [{"member": "1 × (HCl taken up) on each face", "r²SCAN+rVV10": 1.033, "r²SCAN": 0.847, "PBEsol": 0.787, "LDA": 0.912, "one-shot HSE06": 0.756}, {"member": "3 × (HCl taken up) on each face", "r²SCAN+rVV10": 0.107, "r²SCAN": 0.065, "PBEsol": 0.019, "LDA": -0.149, "one-shot HSE06": 0.08}], "agreement": {"margin": 0.02, "all methods": {"on_each_member's_sign": {"agree": 1, "disagree": 1}, "on_each_pair's_order": {"agree": 1, "disagree": 0}}, "r²SCAN against r²SCAN+rVV10": {"on_each_member's_sign": {"agree": 2, "disagree": 0}, "on_each_pair's_order": {"agree": 1, "disagree": 0}, "mean_difference": -0.114, "mean_absolute_difference_as_percent_of_the_mean_size": 20.0, "mean_absolute_difference_in_changes_between_members_as_percent_of_their_mean_size": 15.6}, "PBEsol against r²SCAN+rVV10": {"on_each_member's_sign": {"agree": 1, "disagree": 0, "too_close_to_tell": 1}, "on_each_pair's_order": {"agree": 1, "disagree": 0}, "mean_difference": -0.167, "mean_absolute_difference_as_percent_of_the_mean_size": 29.3, "mean_absolute_difference_in_changes_between_members_as_percent_of_their_mean_size": 17.1}, "LDA against r²SCAN+rVV10": {"on_each_member's_sign": {"agree": 1, "disagree": 1}, "on_each_pair's_order": {"agree": 1, "disagree": 0}, "mean_difference": -0.188, "mean_absolute_difference_as_percent_of_the_mean_size": 33.1, "mean_absolute_difference_in_changes_between_members_as_percent_of_their_mean_size": 14.6}, "one-shot HSE06 against r²SCAN+rVV10": {"on_each_member's_sign": {"agree": 2, "disagree": 0}, "on_each_pair's_order": {"agree": 1, "disagree": 0}, "mean_difference": -0.152, "mean_absolute_difference_as_percent_of_the_mean_size": 26.7, "mean_absolute_difference_in_changes_between_members_as_percent_of_their_mean_size": 27.0}}}, {"quantity": "the film's energy over the compound's usual crystal, against free HCl at 0 K, in meV per cation", "methods_and_checks": ["Single points, in VASP unless another code is named, on r²SCAN+rVV10 structures that the learned potential PET-MAD searched, at 0 K with static nuclei. One-shot HSE06 is HSE06's energy and levels on r²SCAN+rVV10's orbitals, without self-consistency. It hasn't been checked against measurements. A search with twice the effort, from another seed, found a lower form, by over 0.02 J/m², in 3 of 34 films with an ending or moved ions that keep their phase. The largest gain was 0.09 J/m², or 8% of their mean surface energy. The records give the forms so found, but a film with no such start may have missed as much."], "members": [{"member": "1 × (HCl taken up) on each face", "r²SCAN+rVV10": 313.3, "r²SCAN": 256.9, "PBEsol": 238.6, "LDA": 276.7, "one-shot HSE06": 229.4}, {"member": "3 × (HCl taken up) on each face", "r²SCAN+rVV10": 32.3, "r²SCAN": 19.6, "PBEsol": 5.8, "LDA": -45.2, "one-shot HSE06": 24.4}], "agreement": {"margin": 3.0, "all methods": {"on_each_member's_sign": {"agree": 1, "disagree": 1}, "on_each_pair's_order": {"agree": 1, "disagree": 0}}, "r²SCAN against r²SCAN+rVV10": {"on_each_member's_sign": {"agree": 2, "disagree": 0}, "on_each_pair's_order": {"agree": 1, "disagree": 0}, "mean_difference": -34.6, "mean_absolute_difference_as_percent_of_the_mean_size": 20.0, "mean_absolute_difference_in_changes_between_members_as_percent_of_their_mean_size": 15.6}, "PBEsol against r²SCAN+rVV10": {"on_each_member's_sign": {"agree": 2, "disagree": 0}, "on_each_pair's_order": {"agree": 1, "disagree": 0}, "mean_difference": -50.6, "mean_absolute_difference_as_percent_of_the_mean_size": 29.3, "mean_absolute_difference_in_changes_between_members_as_percent_of_their_mean_size": 17.2}, "LDA against r²SCAN+rVV10": {"on_each_member's_sign": {"agree": 1, "disagree": 1}, "on_each_pair's_order": {"agree": 1, "disagree": 0}, "mean_difference": -57.1, "mean_absolute_difference_as_percent_of_the_mean_size": 33.0, "mean_absolute_difference_in_changes_between_members_as_percent_of_their_mean_size": 14.6}, "one-shot HSE06 against r²SCAN+rVV10": {"on_each_member's_sign": {"agree": 2, "disagree": 0}, "on_each_pair's_order": {"agree": 1, "disagree": 0}, "mean_difference": -45.9, "mean_absolute_difference_as_percent_of_the_mean_size": 26.6, "mean_absolute_difference_in_changes_between_members_as_percent_of_their_mean_size": 27.0}}}, {"quantity": "the energy of the change from the bare film, against free HCl at 0 K, in eV for each (HCl taken up)", "methods_and_checks": ["Single points, in VASP unless another code is named, on r²SCAN+rVV10 structures that the learned potential PET-MAD searched, at 0 K with static nuclei. One-shot HSE06 is HSE06's energy and levels on r²SCAN+rVV10's orbitals, without self-consistency. It hasn't been checked against measurements. A search with twice the effort, from another seed, found a lower form, by over 0.02 J/m², in 3 of 34 films with an ending or moved ions that keep their phase. The largest gain was 0.09 J/m², or 8% of their mean surface energy. The records give the forms so found, but a film with no such start may have missed as much."], "members": [{"member": "1 × (HCl taken up) on each face", "r²SCAN+rVV10": -2.114, "r²SCAN": -1.941, "PBEsol": -1.864, "LDA": -2.219, "one-shot HSE06": -1.804}, {"member": "3 × (HCl taken up) on each face", "r²SCAN+rVV10": -1.641, "r²SCAN": -1.438, "PBEsol": -1.397, "LDA": -1.813, "one-shot HSE06": -1.285}], "agreement": {"margin": 0.03, "all methods": {"on_each_member's_sign": {"agree": 2, "disagree": 0}, "on_each_pair's_order": {"agree": 1, "disagree": 0}}, "r²SCAN against r²SCAN+rVV10": {"on_each_member's_sign": {"agree": 2, "disagree": 0}, "on_each_pair's_order": {"agree": 1, "disagree": 0}, "mean_difference": 0.188, "mean_absolute_difference_as_percent_of_the_mean_size": 10.0, "mean_absolute_difference_in_changes_between_members_as_percent_of_their_mean_size": 6.3}, "PBEsol against r²SCAN+rVV10": {"on_each_member's_sign": {"agree": 2, "disagree": 0}, "on_each_pair's_order": {"agree": 1, "disagree": 0}, "mean_difference": 0.247, "mean_absolute_difference_as_percent_of_the_mean_size": 13.2, "mean_absolute_difference_in_changes_between_members_as_percent_of_their_mean_size": 1.3}, "LDA against r²SCAN+rVV10": {"on_each_member's_sign": {"agree": 2, "disagree": 0}, "on_each_pair's_order": {"agree": 1, "disagree": 0}, "mean_difference": -0.138, "mean_absolute_difference_as_percent_of_the_mean_size": 7.4, "mean_absolute_difference_in_changes_between_members_as_percent_of_their_mean_size": 14.2}, "one-shot HSE06 against r²SCAN+rVV10": {"on_each_member's_sign": {"agree": 2, "disagree": 0}, "on_each_pair's_order": {"agree": 1, "disagree": 0}, "mean_difference": 0.333, "mean_absolute_difference_as_percent_of_the_mean_size": 17.7, "mean_absolute_difference_in_changes_between_members_as_percent_of_their_mean_size": 9.7}}}, {"quantity": "the mean surface energy of its two faces, against free NH3 at 0 K, in J/m²", "methods_and_checks": ["Single points, in VASP unless another code is named, on r²SCAN+rVV10 structures that the learned potential PET-MAD searched, at 0 K with static nuclei. One-shot HSE06 is HSE06's energy and levels on r²SCAN+rVV10's orbitals, without self-consistency. r²SCAN+rVV10's adsorption energies of water, with no vibrations, against 10 heats measured on oxides' powders: 39% off on average (our mark is 25%), and 10 are too large in size; the changes between them are 59% off (mark 50%), and 26 of 33 go the right way. This missed our marks. r²SCAN+rVV10's adsorption energies of water and ammonia, with no vibrations, against 6 from thermal desorption off single faces of TiO2 and MgO: 24% off on average (our mark is 25%), and 5 are too large in size; the changes between them are 40% off (mark 50%), and 6 of 6 go the right way. This met our marks. r²SCAN+rVV10's surface energies with water, against 7 measured on powders: 62% off on average (our mark is 25%), and 0 are too large in size; the changes between them are 92% off (mark 50%), and 13 of 17 go the right way. This missed our marks. A search with twice the effort, from another seed, found a lower form, by over 0.02 J/m², in 3 of 34 films with an ending or moved ions that keep their phase. The largest gain was 0.09 J/m², or 8% of their mean surface energy. The records give the forms so found, but a film with no such start may have missed as much."], "members": [{"member": "1 × (NH3 taken up) on each face", "r²SCAN+rVV10": 1.173, "r²SCAN": 0.985, "PBEsol": 0.895, "LDA": 1.016, "one-shot HSE06": 0.904}, {"member": "3 × (NH3 taken up) on each face", "r²SCAN+rVV10": 0.519, "r²SCAN": 0.454, "PBEsol": 0.344, "LDA": 0.201, "one-shot HSE06": 0.494}], "agreement": {"margin": 0.02, "all methods": {"on_each_member's_sign": {"agree": 2, "disagree": 0}, "on_each_pair's_order": {"agree": 1, "disagree": 0}}, "r²SCAN against r²SCAN+rVV10": {"on_each_member's_sign": {"agree": 2, "disagree": 0}, "on_each_pair's_order": {"agree": 1, "disagree": 0}, "mean_difference": -0.127, "mean_absolute_difference_as_percent_of_the_mean_size": 15.0, "mean_absolute_difference_in_changes_between_members_as_percent_of_their_mean_size": 18.8}, "PBEsol against r²SCAN+rVV10": {"on_each_member's_sign": {"agree": 2, "disagree": 0}, "on_each_pair's_order": {"agree": 1, "disagree": 0}, "mean_difference": -0.227, "mean_absolute_difference_as_percent_of_the_mean_size": 26.8, "mean_absolute_difference_in_changes_between_members_as_percent_of_their_mean_size": 15.7}, "LDA against r²SCAN+rVV10": {"on_each_member's_sign": {"agree": 2, "disagree": 0}, "on_each_pair's_order": {"agree": 1, "disagree": 0}, "mean_difference": -0.238, "mean_absolute_difference_as_percent_of_the_mean_size": 28.1, "mean_absolute_difference_in_changes_between_members_as_percent_of_their_mean_size": 24.6}, "one-shot HSE06 against r²SCAN+rVV10": {"on_each_member's_sign": {"agree": 2, "disagree": 0}, "on_each_pair's_order": {"agree": 1, "disagree": 0}, "mean_difference": -0.147, "mean_absolute_difference_as_percent_of_the_mean_size": 17.4, "mean_absolute_difference_in_changes_between_members_as_percent_of_their_mean_size": 37.3}}}, {"quantity": "the film's energy over the compound's usual crystal, against free NH3 at 0 K, in meV per cation", "methods_and_checks": ["Single points, in VASP unless another code is named, on r²SCAN+rVV10 structures that the learned potential PET-MAD searched, at 0 K with static nuclei. One-shot HSE06 is HSE06's energy and levels on r²SCAN+rVV10's orbitals, without self-consistency. r²SCAN+rVV10's adsorption energies of water, with no vibrations, against 10 heats measured on oxides' powders: 39% off on average (our mark is 25%), and 10 are too large in size; the changes between them are 59% off (mark 50%), and 26 of 33 go the right way. This missed our marks. r²SCAN+rVV10's adsorption energies of water and ammonia, with no vibrations, against 6 from thermal desorption off single faces of TiO2 and MgO: 24% off on average (our mark is 25%), and 5 are too large in size; the changes between them are 40% off (mark 50%), and 6 of 6 go the right way. This met our marks. r²SCAN+rVV10's surface energies with water, against 7 measured on powders: 62% off on average (our mark is 25%), and 0 are too large in size; the changes between them are 92% off (mark 50%), and 13 of 17 go the right way. This missed our marks. A search with twice the effort, from another seed, found a lower form, by over 0.02 J/m², in 3 of 34 films with an ending or moved ions that keep their phase. The largest gain was 0.09 J/m², or 8% of their mean surface energy. The records give the forms so found, but a film with no such start may have missed as much."], "members": [{"member": "1 × (NH3 taken up) on each face", "r²SCAN+rVV10": 355.9, "r²SCAN": 298.7, "PBEsol": 271.6, "LDA": 308.2, "one-shot HSE06": 274.1}, {"member": "3 × (NH3 taken up) on each face", "r²SCAN+rVV10": 157.3, "r²SCAN": 137.6, "PBEsol": 104.4, "LDA": 60.9, "one-shot HSE06": 149.9}], "agreement": {"margin": 3.0, "all methods": {"on_each_member's_sign": {"agree": 2, "disagree": 0}, "on_each_pair's_order": {"agree": 1, "disagree": 0}}, "r²SCAN against r²SCAN+rVV10": {"on_each_member's_sign": {"agree": 2, "disagree": 0}, "on_each_pair's_order": {"agree": 1, "disagree": 0}, "mean_difference": -38.5, "mean_absolute_difference_as_percent_of_the_mean_size": 15.0, "mean_absolute_difference_in_changes_between_members_as_percent_of_their_mean_size": 18.9}, "PBEsol against r²SCAN+rVV10": {"on_each_member's_sign": {"agree": 2, "disagree": 0}, "on_each_pair's_order": {"agree": 1, "disagree": 0}, "mean_difference": -68.6, "mean_absolute_difference_as_percent_of_the_mean_size": 26.7, "mean_absolute_difference_in_changes_between_members_as_percent_of_their_mean_size": 15.8}, "LDA against r²SCAN+rVV10": {"on_each_member's_sign": {"agree": 2, "disagree": 0}, "on_each_pair's_order": {"agree": 1, "disagree": 0}, "mean_difference": -72.0, "mean_absolute_difference_as_percent_of_the_mean_size": 28.1, "mean_absolute_difference_in_changes_between_members_as_percent_of_their_mean_size": 24.5}, "one-shot HSE06 against r²SCAN+rVV10": {"on_each_member's_sign": {"agree": 2, "disagree": 0}, "on_each_pair's_order": {"agree": 1, "disagree": 0}, "mean_difference": -44.6, "mean_absolute_difference_as_percent_of_the_mean_size": 17.4, "mean_absolute_difference_in_changes_between_members_as_percent_of_their_mean_size": 37.5}}}, {"quantity": "the energy of the change from the bare film, against free NH3 at 0 K, in eV for each (NH3 taken up)", "methods_and_checks": ["Single points, in VASP unless another code is named, on r²SCAN+rVV10 structures that the learned potential PET-MAD searched, at 0 K with static nuclei. One-shot HSE06 is HSE06's energy and levels on r²SCAN+rVV10's orbitals, without self-consistency. r²SCAN+rVV10's adsorption energies of water, with no vibrations, against 10 heats measured on oxides' powders: 39% off on average (our mark is 25%), and 10 are too large in size; the changes between them are 59% off (mark 50%), and 26 of 33 go the right way. This missed our marks. r²SCAN+rVV10's adsorption energies of water and ammonia, with no vibrations, against 6 from thermal desorption off single faces of TiO2 and MgO: 24% off on average (our mark is 25%), and 5 are too large in size; the changes between them are 40% off (mark 50%), and 6 of 6 go the right way. This met our marks. r²SCAN+rVV10's surface energies with water, against 7 measured on powders: 62% off on average (our mark is 25%), and 0 are too large in size; the changes between them are 92% off (mark 50%), and 13 of 17 go the right way. This missed our marks. A search with twice the effort, from another seed, found a lower form, by over 0.02 J/m², in 3 of 34 films with an ending or moved ions that keep their phase. The largest gain was 0.09 J/m², or 8% of their mean surface energy. The records give the forms so found, but a film with no such start may have missed as much."], "members": [{"member": "1 × (NH3 taken up) on each face", "r²SCAN+rVV10": -1.688, "r²SCAN": -1.523, "PBEsol": -1.534, "LDA": -1.904, "one-shot HSE06": -1.356}, {"member": "3 × (NH3 taken up) on each face", "r²SCAN+rVV10": -1.225, "r²SCAN": -1.045, "PBEsol": -1.069, "LDA": -1.459, "one-shot HSE06": -0.866}], "agreement": {"margin": 0.03, "all methods": {"on_each_member's_sign": {"agree": 2, "disagree": 0}, "on_each_pair's_order": {"agree": 1, "disagree": 0}}, "r²SCAN against r²SCAN+rVV10": {"on_each_member's_sign": {"agree": 2, "disagree": 0}, "on_each_pair's_order": {"agree": 1, "disagree": 0}, "mean_difference": 0.173, "mean_absolute_difference_as_percent_of_the_mean_size": 11.8, "mean_absolute_difference_in_changes_between_members_as_percent_of_their_mean_size": 3.2}, "PBEsol against r²SCAN+rVV10": {"on_each_member's_sign": {"agree": 2, "disagree": 0}, "on_each_pair's_order": {"agree": 1, "disagree": 0}, "mean_difference": 0.155, "mean_absolute_difference_as_percent_of_the_mean_size": 10.6, "mean_absolute_difference_in_changes_between_members_as_percent_of_their_mean_size": 0.4}, "LDA against r²SCAN+rVV10": {"on_each_member's_sign": {"agree": 2, "disagree": 0}, "on_each_pair's_order": {"agree": 1, "disagree": 0}, "mean_difference": -0.225, "mean_absolute_difference_as_percent_of_the_mean_size": 15.4, "mean_absolute_difference_in_changes_between_members_as_percent_of_their_mean_size": 3.9}, "one-shot HSE06 against r²SCAN+rVV10": {"on_each_member's_sign": {"agree": 2, "disagree": 0}, "on_each_pair's_order": {"agree": 1, "disagree": 0}, "mean_difference": 0.345, "mean_absolute_difference_as_percent_of_the_mean_size": 23.7, "mean_absolute_difference_in_changes_between_members_as_percent_of_their_mean_size": 5.8}}}, {"quantity": "the mean surface energy of its two faces, against free HF and H2O at 0 K, in J/m²", "methods_and_checks": ["Single points, in VASP unless another code is named, on r²SCAN+rVV10 structures that the learned potential PET-MAD searched, at 0 K with static nuclei. One-shot HSE06 is HSE06's energy and levels on r²SCAN+rVV10's orbitals, without self-consistency. It hasn't been checked against measurements. A search with twice the effort, from another seed, found a lower form, by over 0.02 J/m², in 3 of 34 films with an ending or moved ions that keep their phase. The largest gain was 0.09 J/m², or 8% of their mean surface energy. The records give the forms so found, but a film with no such start may have missed as much."], "members": [{"member": "1 × (O replaced by 2 F) on each face", "r²SCAN+rVV10": 0.896, "r²SCAN": 0.678, "PBEsol": 0.676, "LDA": 0.839, "one-shot HSE06": 0.615}, {"member": "2 × (O replaced by 2 F) on each face", "r²SCAN+rVV10": 0.226, "r²SCAN": 0.033, "PBEsol": 0.102, "LDA": 0.17, "one-shot HSE06": 0.036}, {"member": "4 × (O replaced by 2 F) on each face", "note": "It was cut through a plane of cations, which left at least one face grooved or stepped, with its outer plane only partly filled. Its layers here are equal groups of cations in order of their heights as cut, and one may span two planes. It lies on another cut of the crystal than the one that breaks the fewest bonds, on which it ended higher or left its phase. Like films may lie on either cut, and a difference between them can be mainly due to that. The bare film that its change counts from lies on another cut of the crystal, so that change includes rearranging the film from one cut to the other. Its cut leaves two unlike faces.", "r²SCAN+rVV10": -0.809, "r²SCAN": -1.0, "PBEsol": -0.779, "LDA": -0.834, "one-shot HSE06": -0.89}], "agreement": {"margin": 0.02, "all methods": {"on_each_member's_sign": {"agree": 3, "disagree": 0}, "on_each_pair's_order": {"agree": 3, "disagree": 0}}, "r²SCAN against r²SCAN+rVV10": {"on_each_member's_sign": {"agree": 3, "disagree": 0}, "on_each_pair's_order": {"agree": 3, "disagree": 0}, "mean_difference": -0.201, "mean_absolute_difference_as_percent_of_the_mean_size": 31.2, "mean_absolute_difference_in_changes_between_members_as_percent_of_their_mean_size": 1.6}, "PBEsol against r²SCAN+rVV10": {"on_each_member's_sign": {"agree": 3, "disagree": 0}, "on_each_pair's_order": {"agree": 3, "disagree": 0}, "mean_difference": -0.105, "mean_absolute_difference_as_percent_of_the_mean_size": 19.4, "mean_absolute_difference_in_changes_between_members_as_percent_of_their_mean_size": 14.7}, "LDA against r²SCAN+rVV10": {"on_each_member's_sign": {"agree": 3, "disagree": 0}, "on_each_pair's_order": {"agree": 3, "disagree": 0}, "mean_difference": -0.046, "mean_absolute_difference_as_percent_of_the_mean_size": 7.1, "mean_absolute_difference_in_changes_between_members_as_percent_of_their_mean_size": 1.9}, "one-shot HSE06 against r²SCAN+rVV10": {"on_each_member's_sign": {"agree": 3, "disagree": 0}, "on_each_pair's_order": {"agree": 3, "disagree": 0}, "mean_difference": -0.184, "mean_absolute_difference_as_percent_of_the_mean_size": 28.6, "mean_absolute_difference_in_changes_between_members_as_percent_of_their_mean_size": 11.7}}}, {"quantity": "the film's energy over the compound's usual crystal, against free HF and H2O at 0 K, in meV per cation", "methods_and_checks": ["Single points, in VASP unless another code is named, on r²SCAN+rVV10 structures that the learned potential PET-MAD searched, at 0 K with static nuclei. One-shot HSE06 is HSE06's energy and levels on r²SCAN+rVV10's orbitals, without self-consistency. It hasn't been checked against measurements. A search with twice the effort, from another seed, found a lower form, by over 0.02 J/m², in 3 of 34 films with an ending or moved ions that keep their phase. The largest gain was 0.09 J/m², or 8% of their mean surface energy. The records give the forms so found, but a film with no such start may have missed as much."], "members": [{"member": "1 × (O replaced by 2 F) on each face", "r²SCAN+rVV10": 271.8, "r²SCAN": 205.7, "PBEsol": 205.1, "LDA": 254.5, "one-shot HSE06": 186.4}, {"member": "2 × (O replaced by 2 F) on each face", "r²SCAN+rVV10": 68.4, "r²SCAN": 10.1, "PBEsol": 30.8, "LDA": 51.4, "one-shot HSE06": 11.0}, {"member": "4 × (O replaced by 2 F) on each face", "note": "It was cut through a plane of cations, which left at least one face grooved or stepped, with its outer plane only partly filled. Its layers here are equal groups of cations in order of their heights as cut, and one may span two planes. It lies on another cut of the crystal than the one that breaks the fewest bonds, on which it ended higher or left its phase. Like films may lie on either cut, and a difference between them can be mainly due to that. The bare film that its change counts from lies on another cut of the crystal, so that change includes rearranging the film from one cut to the other. Its cut leaves two unlike faces.", "r²SCAN+rVV10": -245.5, "r²SCAN": -303.4, "PBEsol": -236.3, "LDA": -252.9, "one-shot HSE06": -269.8}], "agreement": {"margin": 3.0, "all methods": {"on_each_member's_sign": {"agree": 3, "disagree": 0}, "on_each_pair's_order": {"agree": 3, "disagree": 0}}, "r²SCAN against r²SCAN+rVV10": {"on_each_member's_sign": {"agree": 3, "disagree": 0}, "on_each_pair's_order": {"agree": 3, "disagree": 0}, "mean_difference": -60.8, "mean_absolute_difference_as_percent_of_the_mean_size": 31.1, "mean_absolute_difference_in_changes_between_members_as_percent_of_their_mean_size": 1.6}, "PBEsol against r²SCAN+rVV10": {"on_each_member's_sign": {"agree": 3, "disagree": 0}, "on_each_pair's_order": {"agree": 3, "disagree": 0}, "mean_difference": -31.7, "mean_absolute_difference_as_percent_of_the_mean_size": 19.4, "mean_absolute_difference_in_changes_between_members_as_percent_of_their_mean_size": 14.7}, "LDA against r²SCAN+rVV10": {"on_each_member's_sign": {"agree": 3, "disagree": 0}, "on_each_pair's_order": {"agree": 3, "disagree": 0}, "mean_difference": -13.9, "mean_absolute_difference_as_percent_of_the_mean_size": 7.1, "mean_absolute_difference_in_changes_between_members_as_percent_of_their_mean_size": 1.9}, "one-shot HSE06 against r²SCAN+rVV10": {"on_each_member's_sign": {"agree": 3, "disagree": 0}, "on_each_pair's_order": {"agree": 3, "disagree": 0}, "mean_difference": -55.7, "mean_absolute_difference_as_percent_of_the_mean_size": 28.5, "mean_absolute_difference_in_changes_between_members_as_percent_of_their_mean_size": 11.8}}}, {"quantity": "the energy of the change from the bare film, against free HF and H2O at 0 K, in eV for each (O replaced by 2 F)", "methods_and_checks": ["Single points, in VASP unless another code is named, on r²SCAN+rVV10 structures that the learned potential PET-MAD searched, at 0 K with static nuclei. One-shot HSE06 is HSE06's energy and levels on r²SCAN+rVV10's orbitals, without self-consistency. It hasn't been checked against measurements. A search with twice the effort, from another seed, found a lower form, by over 0.02 J/m², in 3 of 34 films with an ending or moved ions that keep their phase. The largest gain was 0.09 J/m², or 8% of their mean surface energy. The records give the forms so found, but a film with no such start may have missed as much."], "members": [{"member": "1 × (O replaced by 2 F) on each face", "r²SCAN+rVV10": -2.529, "r²SCAN": -2.454, "PBEsol": -2.199, "LDA": -2.441, "one-shot HSE06": -2.233}, {"member": "2 × (O replaced by 2 F) on each face", "r²SCAN+rVV10": -2.281, "r²SCAN": -2.205, "PBEsol": -1.971, "LDA": -2.236, "one-shot HSE06": -1.993}, {"member": "4 × (O replaced by 2 F) on each face", "note": "It was cut through a plane of cations, which left at least one face grooved or stepped, with its outer plane only partly filled. Its layers here are equal groups of cations in order of their heights as cut, and one may span two planes. It lies on another cut of the crystal than the one that breaks the fewest bonds, on which it ended higher or left its phase. Like films may lie on either cut, and a difference between them can be mainly due to that. The bare film that its change counts from lies on another cut of the crystal, so that change includes rearranging the film from one cut to the other. Its cut leaves two unlike faces.", "r²SCAN+rVV10": -1.925, "r²SCAN": -1.886, "PBEsol": -1.653, "LDA": -1.879, "one-shot HSE06": -1.699}], "agreement": {"margin": 0.03, "all methods": {"on_each_member's_sign": {"agree": 3, "disagree": 0}, "on_each_pair's_order": {"agree": 3, "disagree": 0}}, "r²SCAN against r²SCAN+rVV10": {"on_each_member's_sign": {"agree": 3, "disagree": 0}, "on_each_pair's_order": {"agree": 3, "disagree": 0}, "mean_difference": 0.0633, "mean_absolute_difference_as_percent_of_the_mean_size": 2.8, "mean_absolute_difference_in_changes_between_members_as_percent_of_their_mean_size": 6.1}, "PBEsol against r²SCAN+rVV10": {"on_each_member's_sign": {"agree": 3, "disagree": 0}, "on_each_pair's_order": {"agree": 3, "disagree": 0}, "mean_difference": 0.304, "mean_absolute_difference_as_percent_of_the_mean_size": 13.5, "mean_absolute_difference_in_changes_between_members_as_percent_of_their_mean_size": 9.6}, "LDA against r²SCAN+rVV10": {"on_each_member's_sign": {"agree": 3, "disagree": 0}, "on_each_pair's_order": {"agree": 3, "disagree": 0}, "mean_difference": 0.0597, "mean_absolute_difference_as_percent_of_the_mean_size": 2.7, "mean_absolute_difference_in_changes_between_members_as_percent_of_their_mean_size": 7.1}, "one-shot HSE06 against r²SCAN+rVV10": {"on_each_member's_sign": {"agree": 3, "disagree": 0}, "on_each_pair's_order": {"agree": 3, "disagree": 0}, "mean_difference": 0.27, "mean_absolute_difference_as_percent_of_the_mean_size": 12.0, "mean_absolute_difference_in_changes_between_members_as_percent_of_their_mean_size": 11.6}}}, {"quantity": "the mean surface energy of its two faces, against free NH3 and H2O at 0 K, in J/m²", "methods_and_checks": ["Single points, in VASP unless another code is named, on r²SCAN+rVV10 structures that the learned potential PET-MAD searched, at 0 K with static nuclei. One-shot HSE06 is HSE06's energy and levels on r²SCAN+rVV10's orbitals, without self-consistency. It hasn't been checked against measurements. A search with twice the effort, from another seed, found a lower form, by over 0.02 J/m², in 3 of 34 films with an ending or moved ions that keep their phase. The largest gain was 0.09 J/m², or 8% of their mean surface energy. The records give the forms so found, but a film with no such start may have missed as much."], "members": [{"member": "2 × (O replaced by NH) on each face", "r²SCAN+rVV10": 2.353, "r²SCAN": 2.133, "PBEsol": 1.958, "LDA": 2.2, "one-shot HSE06": 1.941}, {"member": "4 × (O replaced by NH) on each face", "r²SCAN+rVV10": 3.136, "r²SCAN": 2.938, "PBEsol": 2.692, "LDA": 2.935, "one-shot HSE06": 2.684}, {"member": "1 × (3 O replaced by 2 N) on each face", "r²SCAN+rVV10": 3.493, "r²SCAN": 3.213, "PBEsol": 2.954, "LDA": 3.351, "one-shot HSE06": 2.916}], "agreement": {"margin": 0.02, "all methods": {"on_each_member's_sign": {"agree": 3, "disagree": 0}, "on_each_pair's_order": {"agree": 3, "disagree": 0}}, "r²SCAN against r²SCAN+rVV10": {"on_each_member's_sign": {"agree": 3, "disagree": 0}, "on_each_pair's_order": {"agree": 3, "disagree": 0}, "mean_difference": -0.233, "mean_absolute_difference_as_percent_of_the_mean_size": 7.8, "mean_absolute_difference_in_changes_between_members_as_percent_of_their_mean_size": 7.2}, "PBEsol against r²SCAN+rVV10": {"on_each_member's_sign": {"agree": 3, "disagree": 0}, "on_each_pair's_order": {"agree": 3, "disagree": 0}, "mean_difference": -0.459, "mean_absolute_difference_as_percent_of_the_mean_size": 15.3, "mean_absolute_difference_in_changes_between_members_as_percent_of_their_mean_size": 12.6}, "LDA against r²SCAN+rVV10": {"on_each_member's_sign": {"agree": 3, "disagree": 0}, "on_each_pair's_order": {"agree": 3, "disagree": 0}, "mean_difference": -0.165, "mean_absolute_difference_as_percent_of_the_mean_size": 5.5, "mean_absolute_difference_in_changes_between_members_as_percent_of_their_mean_size": 5.2}, "one-shot HSE06 against r²SCAN+rVV10": {"on_each_member's_sign": {"agree": 3, "disagree": 0}, "on_each_pair's_order": {"agree": 3, "disagree": 0}, "mean_difference": -0.48, "mean_absolute_difference_as_percent_of_the_mean_size": 16.0, "mean_absolute_difference_in_changes_between_members_as_percent_of_their_mean_size": 14.5}}}, {"quantity": "the film's energy over the compound's usual crystal, against free NH3 and H2O at 0 K, in meV per cation", "methods_and_checks": ["Single points, in VASP unless another code is named, on r²SCAN+rVV10 structures that the learned potential PET-MAD searched, at 0 K with static nuclei. One-shot HSE06 is HSE06's energy and levels on r²SCAN+rVV10's orbitals, without self-consistency. It hasn't been checked against measurements. A search with twice the effort, from another seed, found a lower form, by over 0.02 J/m², in 3 of 34 films with an ending or moved ions that keep their phase. The largest gain was 0.09 J/m², or 8% of their mean surface energy. The records give the forms so found, but a film with no such start may have missed as much."], "members": [{"member": "2 × (O replaced by NH) on each face", "r²SCAN+rVV10": 713.7, "r²SCAN": 647.0, "PBEsol": 593.8, "LDA": 667.3, "one-shot HSE06": 588.6}, {"member": "4 × (O replaced by NH) on each face", "r²SCAN+rVV10": 951.2, "r²SCAN": 891.2, "PBEsol": 816.3, "LDA": 890.3, "one-shot HSE06": 814.0}, {"member": "1 × (3 O replaced by 2 N) on each face", "r²SCAN+rVV10": 1059.4, "r²SCAN": 974.4, "PBEsol": 896.1, "LDA": 1016.3, "one-shot HSE06": 884.5}], "agreement": {"margin": 3.0, "all methods": {"on_each_member's_sign": {"agree": 3, "disagree": 0}, "on_each_pair's_order": {"agree": 3, "disagree": 0}}, "r²SCAN against r²SCAN+rVV10": {"on_each_member's_sign": {"agree": 3, "disagree": 0}, "on_each_pair's_order": {"agree": 3, "disagree": 0}, "mean_difference": -70.6, "mean_absolute_difference_as_percent_of_the_mean_size": 7.8, "mean_absolute_difference_in_changes_between_members_as_percent_of_their_mean_size": 7.2}, "PBEsol against r²SCAN+rVV10": {"on_each_member's_sign": {"agree": 3, "disagree": 0}, "on_each_pair's_order": {"agree": 3, "disagree": 0}, "mean_difference": -139.0, "mean_absolute_difference_as_percent_of_the_mean_size": 15.3, "mean_absolute_difference_in_changes_between_members_as_percent_of_their_mean_size": 12.6}, "LDA against r²SCAN+rVV10": {"on_each_member's_sign": {"agree": 3, "disagree": 0}, "on_each_pair's_order": {"agree": 3, "disagree": 0}, "mean_difference": -50.1, "mean_absolute_difference_as_percent_of_the_mean_size": 5.5, "mean_absolute_difference_in_changes_between_members_as_percent_of_their_mean_size": 5.1}, "one-shot HSE06 against r²SCAN+rVV10": {"on_each_member's_sign": {"agree": 3, "disagree": 0}, "on_each_pair's_order": {"agree": 3, "disagree": 0}, "mean_difference": -146.0, "mean_absolute_difference_as_percent_of_the_mean_size": 16.0, "mean_absolute_difference_in_changes_between_members_as_percent_of_their_mean_size": 14.4}}}, {"quantity": "the energy of the change from the bare film, against free NH3 and H2O at 0 K, in eV for each (O replaced by NH)", "methods_and_checks": ["Single points, in VASP unless another code is named, on r²SCAN+rVV10 structures that the learned potential PET-MAD searched, at 0 K with static nuclei. One-shot HSE06 is HSE06's energy and levels on r²SCAN+rVV10's orbitals, without self-consistency. It hasn't been checked against measurements. A search with twice the effort, from another seed, found a lower form, by over 0.02 J/m², in 3 of 34 films with an ending or moved ions that keep their phase. The largest gain was 0.09 J/m², or 8% of their mean surface energy. The records give the forms so found, but a film with no such start may have missed as much."], "members": [{"member": "2 × (O replaced by NH) on each face", "r²SCAN+rVV10": 0.946, "r²SCAN": 0.98, "PBEsol": 0.844, "LDA": 0.843, "one-shot HSE06": 0.895}, {"member": "4 × (O replaced by NH) on each face", "r²SCAN+rVV10": 1.066, "r²SCAN": 1.1, "PBEsol": 0.978, "LDA": 0.979, "one-shot HSE06": 1.011}], "agreement": {"margin": 0.03, "all methods": {"on_each_member's_sign": {"agree": 2, "disagree": 0}, "on_each_pair's_order": {"agree": 1, "disagree": 0}}, "r²SCAN against r²SCAN+rVV10": {"on_each_member's_sign": {"agree": 2, "disagree": 0}, "on_each_pair's_order": {"agree": 1, "disagree": 0}, "mean_difference": 0.034, "mean_absolute_difference_as_percent_of_the_mean_size": 3.4, "mean_absolute_difference_in_changes_between_members_as_percent_of_their_mean_size": 0.0}, "PBEsol against r²SCAN+rVV10": {"on_each_member's_sign": {"agree": 2, "disagree": 0}, "on_each_pair's_order": {"agree": 1, "disagree": 0}, "mean_difference": -0.095, "mean_absolute_difference_as_percent_of_the_mean_size": 9.4, "mean_absolute_difference_in_changes_between_members_as_percent_of_their_mean_size": 11.7}, "LDA against r²SCAN+rVV10": {"on_each_member's_sign": {"agree": 2, "disagree": 0}, "on_each_pair's_order": {"agree": 1, "disagree": 0}, "mean_difference": -0.095, "mean_absolute_difference_as_percent_of_the_mean_size": 9.4, "mean_absolute_difference_in_changes_between_members_as_percent_of_their_mean_size": 13.3}, "one-shot HSE06 against r²SCAN+rVV10": {"on_each_member's_sign": {"agree": 2, "disagree": 0}, "on_each_pair's_order": {"agree": 1, "disagree": 0}, "mean_difference": -0.053, "mean_absolute_difference_as_percent_of_the_mean_size": 5.3, "mean_absolute_difference_in_changes_between_members_as_percent_of_their_mean_size": 3.3}}}, {"quantity": "the mean surface energy of its two faces, against free O2 at 0 K, in J/m²", "methods_and_checks": ["Single points, in VASP unless another code is named, on r²SCAN+rVV10 structures that the learned potential PET-MAD searched, at 0 K with static nuclei. One-shot HSE06 is HSE06's energy and levels on r²SCAN+rVV10's orbitals, without self-consistency. It hasn't been checked against measurements. A search with twice the effort, from another seed, found a lower form, by over 0.02 J/m², in 3 of 34 films with an ending or moved ions that keep their phase. The largest gain was 0.09 J/m², or 8% of their mean surface energy. The records give the forms so found, but a film with no such start may have missed as much."], "members": [{"member": "1 × (O added as a peroxide) on each face", "r²SCAN+rVV10": 1.806, "r²SCAN": 1.601, "PBEsol": 1.47, "LDA": 1.608, "one-shot HSE06": 1.519}, {"member": "4 × (O added as a peroxide) on each face", "r²SCAN+rVV10": 2.238, "r²SCAN": 2.148, "PBEsol": 1.845, "LDA": 1.632, "one-shot HSE06": 2.227}], "agreement": {"margin": 0.02, "all methods": {"on_each_member's_sign": {"agree": 2, "disagree": 0}, "on_each_pair's_order": {"agree": 1, "disagree": 0}}, "r²SCAN against r²SCAN+rVV10": {"on_each_member's_sign": {"agree": 2, "disagree": 0}, "on_each_pair's_order": {"agree": 1, "disagree": 0}, "mean_difference": -0.147, "mean_absolute_difference_as_percent_of_the_mean_size": 7.3, "mean_absolute_difference_in_changes_between_members_as_percent_of_their_mean_size": 26.6}, "PBEsol against r²SCAN+rVV10": {"on_each_member's_sign": {"agree": 2, "disagree": 0}, "on_each_pair's_order": {"agree": 1, "disagree": 0}, "mean_difference": -0.365, "mean_absolute_difference_as_percent_of_the_mean_size": 18.0, "mean_absolute_difference_in_changes_between_members_as_percent_of_their_mean_size": 13.2}, "LDA against r²SCAN+rVV10": {"on_each_member's_sign": {"agree": 2, "disagree": 0}, "on_each_pair's_order": {"agree": 1, "disagree": 0}, "mean_difference": -0.402, "mean_absolute_difference_as_percent_of_the_mean_size": 19.9, "mean_absolute_difference_in_changes_between_members_as_percent_of_their_mean_size": 94.4}, "one-shot HSE06 against r²SCAN+rVV10": {"on_each_member's_sign": {"agree": 2, "disagree": 0}, "on_each_pair's_order": {"agree": 1, "disagree": 0}, "mean_difference": -0.149, "mean_absolute_difference_as_percent_of_the_mean_size": 7.4, "mean_absolute_difference_in_changes_between_members_as_percent_of_their_mean_size": 63.9}}}, {"quantity": "the film's energy over the compound's usual crystal, against free O2 at 0 K, in meV per cation", "methods_and_checks": ["Single points, in VASP unless another code is named, on r²SCAN+rVV10 structures that the learned potential PET-MAD searched, at 0 K with static nuclei. One-shot HSE06 is HSE06's energy and levels on r²SCAN+rVV10's orbitals, without self-consistency. It hasn't been checked against measurements. A search with twice the effort, from another seed, found a lower form, by over 0.02 J/m², in 3 of 34 films with an ending or moved ions that keep their phase. The largest gain was 0.09 J/m², or 8% of their mean surface energy. The records give the forms so found, but a film with no such start may have missed as much."], "members": [{"member": "1 × (O added as a peroxide) on each face", "r²SCAN+rVV10": 547.7, "r²SCAN": 485.5, "PBEsol": 446.0, "LDA": 487.6, "one-shot HSE06": 460.7}, {"member": "4 × (O added as a peroxide) on each face", "r²SCAN+rVV10": 678.8, "r²SCAN": 651.6, "PBEsol": 559.6, "LDA": 495.0, "one-shot HSE06": 675.3}], "agreement": {"margin": 3.0, "all methods": {"on_each_member's_sign": {"agree": 2, "disagree": 0}, "on_each_pair's_order": {"agree": 1, "disagree": 0}}, "r²SCAN against r²SCAN+rVV10": {"on_each_member's_sign": {"agree": 2, "disagree": 0}, "on_each_pair's_order": {"agree": 1, "disagree": 0}, "mean_difference": -44.7, "mean_absolute_difference_as_percent_of_the_mean_size": 7.3, "mean_absolute_difference_in_changes_between_members_as_percent_of_their_mean_size": 26.7}, "PBEsol against r²SCAN+rVV10": {"on_each_member's_sign": {"agree": 2, "disagree": 0}, "on_each_pair's_order": {"agree": 1, "disagree": 0}, "mean_difference": -110.0, "mean_absolute_difference_as_percent_of_the_mean_size": 18.0, "mean_absolute_difference_in_changes_between_members_as_percent_of_their_mean_size": 13.3}, "LDA against r²SCAN+rVV10": {"on_each_member's_sign": {"agree": 2, "disagree": 0}, "on_each_pair's_order": {"agree": 1, "disagree": 0}, "mean_difference": -122.0, "mean_absolute_difference_as_percent_of_the_mean_size": 19.9, "mean_absolute_difference_in_changes_between_members_as_percent_of_their_mean_size": 94.4}, "one-shot HSE06 against r²SCAN+rVV10": {"on_each_member's_sign": {"agree": 2, "disagree": 0}, "on_each_pair's_order": {"agree": 1, "disagree": 0}, "mean_difference": -45.3, "mean_absolute_difference_as_percent_of_the_mean_size": 7.4, "mean_absolute_difference_in_changes_between_members_as_percent_of_their_mean_size": 63.7}}}, {"quantity": "the energy of the change from the bare film, against free O2 at 0 K, in eV for each (O added as a peroxide)", "methods_and_checks": ["Single points, in VASP unless another code is named, on r²SCAN+rVV10 structures that the learned potential PET-MAD searched, at 0 K with static nuclei. One-shot HSE06 is HSE06's energy and levels on r²SCAN+rVV10's orbitals, without self-consistency. It hasn't been checked against measurements. A search with twice the effort, from another seed, found a lower form, by over 0.02 J/m², in 3 of 34 films with an ending or moved ions that keep their phase. The largest gain was 0.09 J/m², or 8% of their mean surface energy. The records give the forms so found, but a film with no such start may have missed as much."], "members": [{"member": "1 × (O added as a peroxide) on each face", "r²SCAN+rVV10": 0.23, "r²SCAN": 0.345, "PBEsol": 0.21, "LDA": -0.11, "one-shot HSE06": 0.51}, {"member": "4 × (O added as a peroxide) on each face", "r²SCAN+rVV10": 0.385, "r²SCAN": 0.501, "PBEsol": 0.336, "LDA": -0.009, "one-shot HSE06": 0.664}], "agreement": {"margin": 0.03, "all methods": {"on_each_member's_sign": {"agree": 0, "disagree": 1, "too_close_to_tell": 1}, "on_each_pair's_order": {"agree": 1, "disagree": 0}}, "r²SCAN against r²SCAN+rVV10": {"on_each_member's_sign": {"agree": 2, "disagree": 0}, "on_each_pair's_order": {"agree": 1, "disagree": 0}, "mean_difference": 0.115, "mean_absolute_difference_as_percent_of_the_mean_size": 37.6, "mean_absolute_difference_in_changes_between_members_as_percent_of_their_mean_size": 0.6}, "PBEsol against r²SCAN+rVV10": {"on_each_member's_sign": {"agree": 2, "disagree": 0}, "on_each_pair's_order": {"agree": 1, "disagree": 0}, "mean_difference": -0.0345, "mean_absolute_difference_as_percent_of_the_mean_size": 11.2, "mean_absolute_difference_in_changes_between_members_as_percent_of_their_mean_size": 18.7}, "LDA against r²SCAN+rVV10": {"on_each_member's_sign": {"agree": 0, "disagree": 1, "too_close_to_tell": 1}, "on_each_pair's_order": {"agree": 1, "disagree": 0}, "mean_difference": -0.367, "mean_absolute_difference_as_percent_of_the_mean_size": 119.3, "mean_absolute_difference_in_changes_between_members_as_percent_of_their_mean_size": 34.8}, "one-shot HSE06 against r²SCAN+rVV10": {"on_each_member's_sign": {"agree": 2, "disagree": 0}, "on_each_pair's_order": {"agree": 1, "disagree": 0}, "mean_difference": 0.28, "mean_absolute_difference_as_percent_of_the_mean_size": 90.9, "mean_absolute_difference_in_changes_between_members_as_percent_of_their_mean_size": 0.6}}}]}